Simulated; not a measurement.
{"material": "AlN with B on 25% of the cation sites, with the dopants in quasi-random arrangement 2, stress-free", "wanted": "its permittivity, stiffness and piezoelectric constants", "series": ["AlN with 12 B on cation sites, in a cell of 48 formula units, stress-free: the dopants' arrangement changes", "AlN with 12 X on cation sites, in a cell of 48 formula units, with the dopants in quasi-random arrangement 2, stress-free: the element X changes", "AlN with n B on cation sites, in a cell of 48 formula units, with the dopants in quasi-random arrangement 2, stress-free: the number n changes"], "method": "Plane-wave PAW DFT in our DFT code, at 0 K, in a neutral periodic cell of 48 formula units, Al36B12N48, with a smooth cutoff centred at 570 eV (510 in HSE06). Structures were searched with the learned potential PET-MAD, and relaxed on the forces of r²SCAN+rVV10. The cations are in one fixed quasi-random arrangement. The cell's a and c are relaxed, and it keeps its hexagonal shape. Values in r²SCAN, PBEsol, LDA and HSE06 are each relaxed again in that functional, on its own lattice. Gaps are between the last filled and the first empty level on four k-points that include Γ, after a search for lower electronic states. Optical permittivities and Born charges are by perturbation theory, on k-points that our DFT code refines. The ions' harmonic response, the stiffness and the Berry phases are by finite differences on the k-point (¼, ¼, ¼), and in HSE06 on those four points.", "definitions": "Permittivities are relative and at fixed strain, stiffnesses are at fixed field, and piezoelectric constants are the proper ones. All are those of one domain, with no part from moving walls, hopping defects or a change of phase. Axis 3 is c, from a cation to the anion that it bonds along c, and the tensors are averaged about it. d33f = e33/C33 and e31f = e31 − e33·C13/C33 are a clamped film's, kt² = e33²/(e33² + ε₀·ε33·C33), and the sound speed is the longitudinal one at open circuit. The effective polar frequency is that at which one vibration with all the Born charges' strength would give the ions' part of the permittivity. The shifts are means along axis 3, for a field or a strain along it, and linearity is tested only there. Coordinations are Hoppe's effective ones.", "known_errors": ["Mean errors of r²SCAN+rVV10 against measurements at room temperature, with marks that were set beforehand: undoped wurtzites' stiffness, 5% on 15 values (mark 10%); undoped wurtzites' piezoelectric constants, 17% on 6 values (mark 20%); undoped wurtzites' static permittivity, 8% on 5 values (mark 15%); AlScN's stiffness, 5% on 14 values (mark 10%) and 8% on 6 changes with doping (mark 50%); AlScN's piezoelectric constants e, 10% on 11 values (mark 20%) and 22% on 2 changes with doping (mark 50%); AlScN's piezoelectric constants d, 13% on 7 values (mark 30%); d33 in wurtzite alloys other than AlScN, 57% on 4 values (mark 30%), which misses; their gain in d33, 37% on 6 changes with doping (mark 50%); AlN alloys' coupling, 36% on 7 values (mark 30%) and 65% on 2 changes with doping (mark 50%), which misses; AlN alloys' sound speed, 6% on 5 values (mark 7%) and 20% on 3 changes with doping (mark 50%); AlN alloys' static permittivity, 19% on 8 values (mark 20%); wurtzites' optical permittivity, 12% on 11 values (mark 10%) and 37% on 5 changes with doping (mark 50%), which misses.", "For AlN and its alloys alone, the sizes were off by these amounts: static permittivity −35 to +15% (9 values); constants e −13 to +24% (14 values); constants d −22 to +28% (9 values); coupling −4 to +94% (7 values); stiffness −16 to +14% (19 values); optical permittivity −6 to −3% (3 values).", "Most alloys' measured values are films' or resonators', and laboratories differ by up to about half, so that error may not all be the method's. Strained films, GaN's piezoelectric constants and hosts other than AlN, GaN and ZnO weren't checked against measurements.", "Against denser k-meshes, in three alloys, the semilocal permittivities, stiffnesses and e33 moved by 0.2% at most, and the shears' e by under 2%.", "In 8 polar cells VASP, along our DFT code's patterns of shifts, differed on average by 12.6% in the ions' part of ε33, 1.2% in e33 and 0.3% in C33.", "In 12 nitride alloys, the standard deviation between two or three quasi-random arrangements was 0 to 8% in e33, 1 to 12% in d33f and 0 to 5% in ε33."], "phases": {"wurtzite": {"static_permittivity_33": {"r²SCAN+rVV10": 10.08, "r²SCAN": 10.12, "PBEsol": 10.54, "LDA": 10.21, "HSE06": 9.86}, "static_permittivity_11": {"r²SCAN+rVV10": 9.12, "r²SCAN": 9.23, "PBEsol": 9.31, "LDA": 9.0, "HSE06": 8.79}, "optical_permittivity_33": {"r²SCAN+rVV10": 4.55, "r²SCAN": 4.53, "PBEsol": 4.93, "LDA": 4.83, "HSE06": 4.47}, "optical_permittivity_11": {"r²SCAN+rVV10": 4.39, "r²SCAN": 4.38, "PBEsol": 4.74, "LDA": 4.65, "HSE06": 4.32}, "e33_C_per_m2": {"r²SCAN+rVV10": 1.24, "r²SCAN": 1.19, "PBEsol": 1.43, "LDA": 1.51, "HSE06": 1.35}, "e31_C_per_m2": {"r²SCAN+rVV10": -0.43, "r²SCAN": -0.4, "PBEsol": -0.53, "LDA": -0.57, "HSE06": -0.48}, "e15_C_per_m2": {"r²SCAN+rVV10": -0.08, "r²SCAN": -0.04, "PBEsol": -0.18, "LDA": -0.21, "HSE06": -0.13}, "d33_pm_per_V": {"r²SCAN+rVV10": 3.8, "r²SCAN": 3.6, "PBEsol": 4.8, "LDA": 4.8, "HSE06": 4.1}, "d31_pm_per_V": {"r²SCAN+rVV10": -1.5, "r²SCAN": -1.4, "PBEsol": -1.9, "LDA": -2.0, "HSE06": -1.6}, "d15_pm_per_V": {"r²SCAN+rVV10": -0.5, "r²SCAN": -0.3, "PBEsol": -1.4, "LDA": -1.5, "HSE06": -0.9}, "d33f_pm_per_V": {"r²SCAN+rVV10": 2.94, "r²SCAN": 2.82, "PBEsol": 3.59, "LDA": 3.59, "HSE06": 3.16}, "e31f_C_per_m2": {"r²SCAN+rVV10": -0.8, "r²SCAN": -0.75, "PBEsol": -0.97, "LDA": -1.03, "HSE06": -0.88}, "thickness_coupling_kt2_percent": {"r²SCAN+rVV10": 3.9, "r²SCAN": 3.6, "PBEsol": 5.2, "LDA": 5.6, "HSE06": 4.7}, "C33_GPa": {"r²SCAN+rVV10": 423, "r²SCAN": 421, "PBEsol": 400, "LDA": 419, "HSE06": 427}, "C11_GPa": {"r²SCAN+rVV10": 451, "r²SCAN": 448, "PBEsol": 427, "LDA": 448, "HSE06": 455}, "C12_GPa": {"r²SCAN+rVV10": 153, "r²SCAN": 150, "PBEsol": 151, "LDA": 159, "HSE06": 156}, "C13_GPa": {"r²SCAN+rVV10": 124, "r²SCAN": 122, "PBEsol": 123, "LDA": 129, "HSE06": 127}, "C44_GPa": {"r²SCAN+rVV10": 141, "r²SCAN": 142, "PBEsol": 131, "LDA": 137, "HSE06": 143}, "sound_speed_along_c_km_per_s": {"r²SCAN+rVV10": 11.46, "r²SCAN": 11.44, "PBEsol": 11.24, "LDA": 11.4, "HSE06": 11.53}, "gap_eV": {"r²SCAN+rVV10": 5.2, "r²SCAN": 5.22, "PBEsol": 4.45, "LDA": 4.61, "HSE06": 5.97}, "lattice_constants_A": {"r²SCAN+rVV10": [2.976, 4.771], "r²SCAN": [2.979, 4.776], "PBEsol": [2.981, 4.775], "LDA": [2.958, 4.739], "HSE06": [2.974, 4.761]}, "what_explains_them_in_r²SCAN+rVV10": {"c_over_a": 1.603, "mean_u": 0.3811, "least_and_most_buckling_of_a_column_A": [0.46, 0.76], "volume_per_cation_site_A3": 18.3, "density_g_per_cm3": 3.353, "by_element": {"Al": {"coordination": 4.0, "bond_A": 1.87, "bader_charge_e": 2.5, "born_charge_11_33_e": [2.55, 2.74], "shift_against_N_pm_per_MV_per_cm": 0.22, "shift_against_N_pm_per_percent_of_strain": 1.02}, "B": {"coordination": 3.9, "bond_A": 1.644, "bader_charge_e": 2.19, "born_charge_11_33_e": [2.26, 2.27], "shift_against_N_pm_per_MV_per_cm": 0.18, "shift_against_N_pm_per_percent_of_strain": -0.25}, "N": {"coordination": 3.6, "bond_A": 1.78, "bader_charge_e": -2.42, "born_charge_11_33_e": [-2.48, -2.62]}}, "largest_shear_stress_that_the_held_shape_leaves_GPa": 1.5, "effective_polar_frequency_11_33_per_cm": [650, 633], "ions'_part_of_the_permittivity_33": {"linear": 5.53, "between fields of ±1 MV/cm": 5.52}, "with_the_ions_clamped": {"e33_C_per_m2": -0.49, "C33_GPa": 544}, "ions'_part_of_e33_C_per_m2": {"linear": 1.73, "between strains of ±0.5%": 1.73}}}}, "changes": {"from": "AlN with B on 25% of the cation sites, stress-free", "the wurtzite phase's static permittivity along c": {"r²SCAN+rVV10": -1.72, "r²SCAN": -1.44, "PBEsol": -2.0, "LDA": -2.77, "HSE06": -1.1, "methods_agree_on_the_sign": "yes"}, "the wurtzite phase's e33, in C/m²": {"r²SCAN+rVV10": 0.19, "r²SCAN": 0.19, "PBEsol": 0.26, "LDA": 0.35, "HSE06": 0.19, "methods_agree_on_the_sign": "yes"}, "the wurtzite phase's d33 with its plane clamped, in pm/V": {"r²SCAN+rVV10": 0.36, "r²SCAN": 0.35, "PBEsol": 0.52, "LDA": 0.67, "HSE06": 0.33, "methods_agree_on_the_sign": "yes"}, "the wurtzite phase's thickness coupling kt², in %": {"r²SCAN+rVV10": 1.4, "r²SCAN": 1.2, "PBEsol": 2.1, "LDA": 2.7, "HSE06": 1.4, "methods_agree_on_the_sign": "yes"}, "the wurtzite phase's C33, in GPa": {"r²SCAN+rVV10": 17, "r²SCAN": 17, "PBEsol": 18, "LDA": 20, "HSE06": 17, "methods_agree_on_the_sign": "yes"}}, "r²SCAN+rVV10_structure_of_the_wurtzite_phase": {"cell_A": [[8.928, 0.0, 0.0], [0.0, 10.309, 0.0], [0.0, 0.0, 9.542]], "fractional_positions": {"Al": "0.0030 0.9996 0.0069; 0.1769 0.2501 0.9994; 0.9951 0.1637 0.2534; 0.1702 0.4161 0.2357; 0.0032 0.9981 0.4942; 0.1753 0.2444 0.5001; 0.9952 0.1643 0.7497; 0.1710 0.4189 0.7609; 0.1801 0.7445 0.9993; 0.9991 0.6731 0.2477; 0.1747 0.9173 0.2498; 0.0021 0.4994 0.4995; 0.1781 0.7528 0.5036; 0.9935 0.6622 0.7555; 0.1763 0.9172 0.7506; 0.3417 0.1628 0.2428; 0.5015 0.2446 0.4967; 0.3496 0.1555 0.7536; 0.4984 0.4152 0.7566; 0.3471 0.6631 0.2436; 0.5040 0.9116 0.2453; 0.3383 0.5011 0.4918; 0.3493 0.6667 0.7520; 0.6551 0.9998 0.9911; 0.8302 0.2571 0.9941; 0.6672 0.1657 0.2434; 0.8269 0.4191 0.2451; 0.6564 0.9973 0.5049; 0.8247 0.2513 0.5067; 0.8257 0.4237 0.7552; 0.6523 0.5048 0.9972; 0.8248 0.7518 0.0003; 0.6593 0.6718 0.2478; 0.6537 0.5091 0.4982; 0.8241 0.7517 0.5003; 0.8222 0.9179 0.7513", "B": "0.9995 0.5096 0.0103; 0.3407 0.9934 0.9993; 0.4950 0.2504 0.0034; 0.5005 0.4149 0.2396; 0.3428 0.9883 0.5040; 0.3411 0.4939 0.0108; 0.4962 0.7449 0.9925; 0.4999 0.7575 0.5041; 0.4975 0.9159 0.7483; 0.6535 0.1717 0.7592; 0.8299 0.9166 0.2532; 0.6574 0.6794 0.7506", "N": "0.9846 0.9876 0.2042; 0.1675 0.2427 0.1930; 0.9975 0.1707 0.4483; 0.1695 0.4160 0.4321; 0.9982 0.9937 0.6891; 0.1752 0.2459 0.6984; 0.0019 0.1688 0.9430; 0.1739 0.4344 0.9599; 0.9971 0.5049 0.1752; 0.1748 0.7471 0.1936; 0.0017 0.6711 0.4438; 0.1902 0.9254 0.4478; 0.0001 0.4939 0.6916; 0.1689 0.7454 0.7003; 0.9994 0.6545 0.9526; 0.1875 0.9256 0.9480; 0.3424 0.9971 0.1660; 0.5030 0.2637 0.1745; 0.3407 0.1401 0.4439; 0.4975 0.4102 0.4133; 0.3547 0.9859 0.6775; 0.5184 0.2459 0.6931; 0.3534 0.1549 0.9513; 0.4771 0.4031 0.9501; 0.3540 0.4895 0.1791; 0.5029 0.7514 0.1586; 0.3567 0.6761 0.4452; 0.4846 0.9052 0.4465; 0.3366 0.4986 0.6849; 0.5162 0.7645 0.6842; 0.3552 0.6515 0.9502; 0.4805 0.9056 0.9272; 0.6820 0.9913 0.1916; 0.8333 0.2514 0.1872; 0.6663 0.1622 0.4356; 0.8264 0.4228 0.4424; 0.6462 0.0096 0.7072; 0.8076 0.2433 0.7062; 0.6450 0.1808 0.9334; 0.8472 0.4349 0.9507; 0.6468 0.4967 0.1934; 0.8292 0.7665 0.1979; 0.6415 0.6828 0.4426; 0.8291 0.9178 0.4262; 0.6572 0.5239 0.7002; 0.8116 0.7430 0.6990; 0.6438 0.6796 0.9256; 0.8338 0.9198 0.9408"}}, "run_times": ["one phase's search with PET-MAD, and its r²SCAN+rVV10 relaxations in our DFT code, 2 runs (96 atoms): 139 to 242 s each on 4 vCPUs (AMD EPYC).", "r²SCAN+rVV10 relaxations and responses to fields and strains, for 1 phase, in our DFT code (96 atoms): 606 s on 16 vCPUs (AMD EPYC).", "the phases relaxed again in r²SCAN, in our DFT code, with steps from PET-MAD (96 atoms): 48 s on 8 vCPUs (AMD EPYC).", "r²SCAN relaxations and responses to fields and strains, for 1 phase, in our DFT code (96 atoms): 421 s on 16 vCPUs (AMD EPYC).", "the phases relaxed again in PBEsol, in our DFT code, with steps from PET-MAD (96 atoms): 45 s on 8 vCPUs (AMD EPYC).", "PBEsol relaxations and responses to fields and strains, for 1 phase, in our DFT code (96 atoms): 361 s on 16 vCPUs (AMD EPYC).", "the phases relaxed again in LDA, in our DFT code, with steps from PET-MAD (96 atoms): 44 s on 8 vCPUs (AMD EPYC).", "LDA relaxations and responses to fields and strains, for 1 phase, in our DFT code (96 atoms): 328 s on 16 vCPUs (AMD EPYC).", "HSE06 relaxations and responses to fields and strains, for 1 phase, in our DFT code (96 atoms): 100 s on one H200."]}